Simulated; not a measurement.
{"formula": "BiAlO3", "space_group": "Pcca", "property": "Seebeck coefficient against doping and temperature", "of": {"carriers": "electrons"}, "method": {"name": "Boltzmann equation at a constant relaxation time, on HSE06's bands with spin–orbit coupling, as our own script fitted them to its levels and r²SCAN's", "program": "The DFT code and BoltzTraP2 26.3.1", "known_error": "In our only tests with gaps over 1 eV in r²SCAN, on three oxides and TiCoSb, whose gaps reach 2.2 eV, it fell short of all 14 measured coefficients, typically by a third. Our checks add no k-points between the lines that a note describes, so a value can occasionally be off by several times what they show, above all where many bands cross near an edge, as in a supercell."}, "notes": ["Each mass is that of one parabolic band with as many electrons and the same conductivity or Seebeck coefficient.", "The values without an axis are for grains of all orientations side by side.", "While one sign of carrier conducts, the coefficient depends on how the relaxation time changes with energy, and not on its length. The second set of values has scattering in proportion to the density of states, which in doped crystals missed measurements by more, nearly always falling short, and sometimes had the wrong sign.", "The highest power factor is sought among the dopings of 10¹⁷ to 10²¹ per cm³ that give the coefficient the carriers' own sign, and leave the Fermi level within 0.5 eV of the gap.", "Doping only moves the Fermi level in the static crystal's bands, which is crude at 10²¹ per cm³. Phonon drag and polarons are left out, and whether the crystal can be so doped or so heated isn't calculated.", "The remaining notes are on the crystal's structure and ground state.", "With spin–orbit coupling a gap in r²SCAN is usually too narrow, so it needn't be nearer the real one than the gap without."], "values": {"net_doping_per_cm3": [1e+18, 1e+19, 1e+20, 1e+21], "seebeck_coefficient_microvolt_per_K": {"300 K": [-382, -193, -59, null], "600 K": [-473, -278, -111, null], "900 K": [-528, -331, -152, null]}, "seebeck_coefficient_with_scattering_by_density_of_states_microvolt_per_K": {"300 K": [-336, -151, -33, null], "600 K": [-422, -228, -68, null], "900 K": [-472, -276, -99, null]}, "seebeck_coefficient_by_axis_microvolt_per_K": {"a": {"300 K": [-382, -194, -60, null], "600 K": [-474, -280, -112, null], "900 K": [-530, -334, -155, null]}, "b": {"300 K": [-380, -191, -57, null], "600 K": [-469, -274, -105, null], "900 K": [-520, -323, -141, null]}, "c": {"300 K": [-383, null, -61, null], "600 K": [-476, -281, -114, null], "900 K": [-532, -336, -158, null]}}, "conductivity_over_relaxation_time_1e18_per_ohm_m_s": {"300 K": [0.065, 0.64, 5.8, null], "600 K": [0.061, 0.61, 5.6, null], "900 K": [0.058, 0.57, 5.3, null]}, "conductivity_over_relaxation_time_by_axis_1e18_per_ohm_m_s": {"a": {"300 K": [0.063, 0.63, 5.8, null], "600 K": [0.06, 0.6, 5.6, null], "900 K": [0.057, 0.57, 5.3, null]}, "b": {"300 K": [0.065, 0.64, 5.6, null], "600 K": [0.06, 0.6, 5.3, null], "900 K": [0.055, 0.54, 4.9, null]}, "c": {"300 K": [0.066, null, 6.1, null], "600 K": [0.064, 0.63, 6.0, null], "900 K": [0.061, 0.6, 5.7, null]}}, "fermi_level_above_the_conduction_band_bottom_eV": {"300 K": [-0.05, 0.02, 0.17, null], "600 K": [-0.15, -0.03, 0.16, null], "900 K": [-0.28, -0.1, 0.13, null]}, "conductivity_mass_in_electron_masses": {"300 K": [0.43, 0.44, 0.48, null], "600 K": [0.46, 0.46, 0.5, null], "900 K": [0.49, 0.49, 0.53, null]}, "seebeck_mass_in_electron_masses": {"300 K": [0.42, 0.42, 0.43, null], "600 K": [0.43, 0.43, 0.44, null], "900 K": [0.43, 0.44, 0.45, null]}, "highest_power_factor_over_relaxation_time_1e10_W_per_m_K2_s": {"300 K": null, "600 K": 7.1, "900 K": 12}, "doping_at_that_power_factor_per_cm3": {"300 K": null, "600 K": 7e+19, "900 K": 1e+20}, "seebeck_coefficient_at_that_power_factor_microvolt_per_K": {"300 K": null, "600 K": -136, "900 K": -144}, "gap_of_these_bands_eV": 3.26}, "structure": {"cell": {"a": 5.335, "b": 5.052, "c": 9.905}, "sites": [["Bi", "4d", 0.25, 0, 0.1094], ["Al", "4e", 0.25, 0.5, 0.3536], ["O", "4c", 0, 0.3842, 0.25], ["O", "8f", 0.1091, 0.2356, 0.9443]], "relaxed_in": "r²SCAN", "starting_structure": "a guess, made by putting other elements into another crystal's structure, and relaxing or resizing it with learned potentials"}, "ground_state": {"method": "r²SCAN", "program": "dft", "energy_above_hull_meV_per_atom": 46, "magnetic_order": "none"}, "notes_on_the_results": {"notes": ["The bands are r²SCAN's, corrected by a fit to HSE06's own levels at 38 k-points. Near the edges the fit misses a point that is left out of it by about 3 meV, on average.", "The bands have a gap of 3.26 eV, against a gap of 2.58 eV in r²SCAN with spin–orbit coupling.", "Within 0.3 eV of their bottom, the conduction bands have minima at the zone-boundary point k = (0, 0.5, 0) (one valley). Here k is in the reciprocal axes of the conventional cell. Valleys with a barrier of under 15 meV between them count as one. Where two bands cross, the interpolation can make the crossing look like a valley.", "The sums count the calculated bands' states within 1.2 eV of the band edges, with BoltzTraP2's limit on the Fermi function's argument (fd._FD_XMAX) set to 60. For the second set, our script finds the mean squared velocity at each energy in bins of 0.005 meV, on up to eight randomly shifted k-meshes.", "BoltzTraP2 interpolated the bands from 544 k-points that symmetry leaves distinct, and misses further points near the edges by about 1 meV. The crystal's lattice planes lie up to 9.9 Å apart, so each k-point near a band edge was put on a line of 12 across the zone, at right angles to those planes. As a check, the sums were repeated with lines of half as many, and with a Fourier series that is smoother from one line to the next, each time with other random shifts. That changes the given tables of Seebeck coefficients and conductivities by 4% or less, with a coefficient's size taken as at least 86 μV/K and at most 500. Any that it changes by over 5%, or doesn't give, is null, as is an axis's coefficient wherever its conductivity is. So is any mass or power factor that rests on one, or itself changes by over 10%, or whose best doping isn't settled.", "A Seebeck coefficient is also null where the Fermi level would lie over 0.5 eV beyond the gap, which wasn't calculated.", "The remaining notes are on the crystal's structure and ground state.", "Without spin–orbit coupling, a wide gap in r²SCAN of an oxide of Bi is typically within about 10% of the measured edge of absorption."]}, "run_times": {"this_property": ["r²SCAN+SOC single point with band energies, 7 runs (20 atoms, 36 k-points): from 7 s (bands at 8 k-points) to 40 s (bands at 57 k-points) on 16 vCPUs, summing to 2.4 min.", "Gaussian-process model of a hybrid's correction to the bands, 3 runs: 1 to 2 s each on 4 vCPUs (AMD EPYC), summing to 5 s.", "HSE06+SOC single point with band energies, 2 runs (20 atoms, 18 k-points, light settings): 1.8 min (bands at 12 k-points) and 3.4 min (bands at 18 k-points) on 16 vCPUs.", "r²SCAN+SOC single point with band energies, 4 runs (20 atoms, 36 k-points): from 34 s (bands at 87 k-points) to 82 s (bands at 86 k-points) on 16 vCPUs (Intel Xeon), summing to 4.0 min.", "BoltzTraP2, band interpolation and Boltzmann transport, 3 runs (20 atoms, 7 bands): from 13 s (544 irreducible k-points) to 14 s (369 irreducible k-points) on 4 vCPUs (AMD EPYC), summing to 41 s.", "BoltzTraP2, band interpolation and search for valleys (20 atoms, 7 bands, 203 irreducible k-points): 3 s on 4 vCPUs (AMD EPYC).", "Together these used 3.1 vCPU-hours."]}}